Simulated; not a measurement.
{"formula": "PaPuVO6", "space_group": "P-31c", "property": "band gap", "method": {"name": "HSE06, without phonons or spin–orbit coupling", "program": "dft", "known_error": "We have no test on such magnets, and in our tests on four magnetic dioxides of actinides HSE06 missed the measured gap by 0.3 eV on average."}, "notes": ["HSE06 can hold up moments and open a false gap in a compound that is really a metal, as many with one d electron or a mixed valence are.", "HSE06 with spin–orbit coupling isn't set up here for magnets.", "Spin–orbit coupling, which is left out, splits a partly filled f shell, and may change this gap markedly.", "The remaining notes are on the crystal's structure and ground state.", "Few compounds of Pa have been made, so a missing competing phase is likelier than usual.", "A partly filled 5f shell has several states in r²SCAN, and a calculation can end in one that is up to 0.1 eV per atom above the lowest, with another gap and another ranking of the magnetic orders.", "r²SCAN puts the filled 5f levels of plutonium too high and the empty ones too low, so the real gap may be much wider than r²SCAN's, as it was by 1.5 to 2 eV in our tests of three dioxides.", "The ground state's two gaps alone don't show whether spin–orbit coupling has inverted the bands.", "r²SCAN can choose the wrong magnetic order, or give one to a crystal that really has none."], "caution": "The crystal's structure or ground state is in some doubt; see the notes after the results.", "values": {"band_gap_eV": 1.41, "gap_type": "direct", "valence_top_at": "Γ", "conduction_bottom_at": "Γ", "least_direct_gap_eV": 1.41, "band_gap_with_spin_orbit_eV": null}, "structure": {"cell": {"a": 5.413, "c": 9.704}, "sites": [["Pa", "2c", "1/3", "2/3", 0.25], ["Pu", "2b", 0, 0, 0], ["V", "2d", "2/3", "1/3", 0.25], ["O", "12i", 0.0259, 0.3572, 0.637]], "relaxed_in": "r²SCAN", "starting_structure": "a calculated one from the Alexandria database"}, "ground_state": {"method": "r²SCAN", "program": "dft", "energy_above_hull_meV_per_atom": 148, "band_gap_eV": 0.16, "band_gap_with_spin_orbit_eV": 0.29, "magnetic_order": "ferromagnetic"}, "notes_on_the_results": {"notes": ["Both edges belong to the majority spin.", "The remaining notes are on the crystal's structure and ground state.", "The ground state's moments on plutonium are the spins alone, without the orbital moments that spin–orbit coupling brings. The real moments on plutonium, and their order, may be quite different, or they may vanish."]}, "run_times": {"this_property": ["HSE06 single point with band energies, 2 runs (18 atoms, 48 k-points, bands at 4 k-points, spin-polarised): 2.9 to 6.2 min each on 16 vCPUs.", "PBEsol+U single point, 2 runs (18 atoms, 12 k-points, spin-polarised): 18 to 28 s each on 4 vCPUs (Intel Xeon).", "PBEsol+U search for the lowest filling of the orbitals (18 atoms, 12 k-points, spin-polarised, light settings): 5.1 min on 4 vCPUs (Intel Xeon).", "Together these used 2.8 vCPU-hours."]}}